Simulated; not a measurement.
{"formula": "Y3Fe5O12", "space_group": "Ia-3d", "property": "the electronic and static permittivities, Born charges and optical vibrations at Γ", "method": {"name": "the dielectric response, starting from the crystal as relaxed in PBE+U (U = 3.5 eV on Fe)", "program": "our DFT code", "run_in": "PBE+U", "as_run": ["Our DFT code calculated the response to a field and the vibrations at Γ by perturbation theory in PBE+U, for the relaxed crystal, in its magnetic order."], "by_quantity": ["birefringence: PBE+U, of the electrons alone, at long wavelengths; in size", "refractive index: PBE+U, of the electrons alone, at long wavelengths"], "in_general": "Perturbation theory gives the electronic permittivity and, except in most magnets, the Born charges. Where it can't take the ground state's functional, another stands in. Harmonic vibrations give the ions' part. Against measurements, r²SCAN's electronic permittivity was typically 5% off (HSE06's 2%), at worst 31% high or 66% low, and the top frequency 3%. Across 120 crystals, r²SCAN's static permittivity was typically 4% off below 20, and 21% above. Our DFT code gives the electrons' response and force constants. A repeat uses VASP. Our own scripts take slopes where runs give only forces or Berry phases, impose symmetry and sum rules, find the modes, and apply Gonze and Lee's formulas."}, "notes": ["Our DFT code calculated the response to a field and the vibrations at Γ by perturbation theory in PBE+U, for the relaxed crystal, in its magnetic order."], "values": {"electronic_permittivity": 5.72, "static_permittivity": 19.7, "refractive_index": 2.392, "birefringence": 0, "lowest_optical_vibration_at_Γ_in_cm⁻¹": 89, "highest_vibration_at_Γ_without_the_longitudinal_shift_in_cm⁻¹": 686, "highest_vibration_at_Γ_with_the_longitudinal_shift_in_cm⁻¹": 686}, "structure": {"cell": {"a": 12.493}, "sites": [["Y", "24c", 0.125, 0, 0.25], ["Fe", "16a", 0, 0, 0], ["Fe", "24d", 0.375, 0, 0.25], ["O", "96h", 0.0263, 0.0569, 0.6511]], "relaxed_in": "PBE+U (U = 3.5 eV on Fe)", "starting_structure": "a measured one from the Crystallography Open Database"}, "notes_on_the_results": {"notes": ["Electronic permittivity ε∞, with the ions held: 5.72. Well below the gap and above the vibrations, the mean gives a refractive index of 2.392.", "Born charges in e, as means over directions: Y +3.93, Fe1 +4.08, Fe2 +2.84 (principal values +2.48, +2.48 and +3.55), O −2.37 (principal values −3.18, −2.04 and −1.90).", "Static permittivity, with the ions free and the cell held: 19.7. Of the 14.0 that the ions add to the mean, 2.96 comes from the vibration at 285 cm⁻¹ (kinetic energy 53% O, 32% Fe and 15% Y), 1.96 from that at 298 cm⁻¹ (76% O and 24% Fe) and 1.44 from that at 129 cm⁻¹ (78% Y and 17% Fe). The lowest vibration that adds 0.1 or more is at 89 cm⁻¹ (68% Y, 20% Fe and 12% O), and adds 0.19. The polar vibrations' mean frequency, weighted by what each adds and taken over inverse squares, is 189 cm⁻¹.", "Optical vibrations at Γ, without the longitudinal shift, run from 89 to 686 cm⁻¹, and number 237. The lowest one's kinetic energy is 68% Y, 20% Fe and 12% O, and the highest one's 86% O and 14% Fe. With the field that a long polar wave brings, the polar vibrations reach 658 cm⁻¹ at most, so the highest frequency is still the 686 of one that isn't polar."]}, "run_times": {"this_calculation": ["Our DFT code, PBE+U DFPT Γ-point phonons, permittivity and Born charges with their ground state (80 atoms, 3×3×3 k-mesh, 4×4×4 k-mesh for the field's response in a reduced basis, spin-polarised): 97 min on 32 vCPUs (Intel Xeon)."]}}